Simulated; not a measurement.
{"material": "amorphous Hf₅₈Si₃₄Ta₈ oxide", "family": "amorphous high-κ oxides", "design": {"base": "Hf", "second": "Si", "second_percent": 34, "third": "Ta", "third_percent": 8, "fourth": null, "fourth_percent": 0, "nitrogen": 0}, "nominal_atomic_percent": {"Hf": 19.08, "O": 67.11, "Si": 11.18, "Ta": 2.63}, "method": "One cell of this glass, which learned potentials quenched from the melt and DFT then relaxed. One cell's values scatter about the glass's. Springs kept the hot anions from pairing. So fast a quench leaves more disorder than a real glass has, and the composition may really crystallise or unmix. VASP then calculated the cells in r²SCAN+rVV10 at one k-point, without spin. A cell counts as relaxed if no force is over 0.15 eV/Å. A learned potential proposes how the ions follow a strain or a field, and directions in which it slides are pinned. That can leave one cell's modulus a fifth too high. The moduli are Voigt's averages, an upper bound. Neighbours are counted within 1.32 times the cation's usual distance to its three nearest anions, and their means are over the cations. The mean bond length averages each kind of bond's median. The formation energy is from the elements' crystals and molecules, whose runs had their own cutoff and k-meshes, with no correction. The electrons' responses are plain r²SCAN's. The spectrum is of independent electrons on a finer mesh, with the empty bands raised by HSE06's shift. Tauc's line is fitted where α is 30,000 to 200,000 per cm, and no gap is given where it ends well below the cells' lowest transitions. The index is at 633 nm, from ε∞ in a finite field, with that spectrum's dispersion.", "check_against_measurements": {"summary": "Against measurements on dense films and bulk glasses of oxides and oxynitrides, this method's mean error, and its root-mean-square error in a change, were: density 1% low and 5% (45 cases); Young's modulus 18% low and 21% (29 cases); index 1% high and 3% (34 cases); dielectric constant κ 3% low and 37% (76 cases); Tauc gap 13% low and 23% (31 cases, and 1 with no value). Over amorphous materials of all sorts, they were 1% high and 2% for 50 bond lengths, and 1% high and 13% for 53 coordination numbers. No formation energy or thermal conductivity was compared.", "properties": {"density": {"bar": "met", "least_change_taken_as_resolved": "12%"}, "Young's modulus": {"bar": "missed, with an error in a change of 21% (23% among films), against a bar of 11% and 64% for predicting no change", "least_change_taken_as_resolved": "26%"}, "refractive index": {"bar": "missed, with an error in a change of 4.1% among films, against a bar of 3.5% and 19% for predicting no change", "least_change_taken_as_resolved": "7%"}, "dielectric constant κ": {"bar": "missed, with an error in a change of 37% (45% among films), against a bar of 15% and 90% for predicting no change", "least_change_taken_as_resolved": "57%"}, "Tauc gap": {"bar": "missed, with an error in a change of 23%, against a bar of 9% and 39% for predicting no change", "least_change_taken_as_resolved": "26%"}, "mean bond length": {"bar": "missed, with an error in a change of 2.7% among films, against a bar of 2% and 22% for predicting no change", "least_change_taken_as_resolved": "4%"}, "mean coordination number": {"bar": "missed, with an error in a change of 13% (15% among films), against a bar of 10% and 69% for predicting no change", "least_change_taken_as_resolved": "17%"}}}, "atoms_in_the_cell": {"Hf": 19, "O": 70, "Si": 11, "Ta": 4}, "density_g_per_cm3": 6.438, "youngs_modulus_gpa": 97.88, "mean_coordination": 5.294, "mean_bond_length_angstrom": 1.972, "formation_energy_ev_per_atom": -3.343, "bulk_modulus_gpa": 76.946, "shear_modulus_gpa": 37.997, "failures": [], "structure_from_the_learned_potential": {"cubic_cell_side_angstrom": 11.31, "positions_angstrom": {"Hf": [[1.609, 3.591, 3.213], [1.262, 9.052, 9.26], [6.045, 3.16, 5.42], [4.948, 0.267, 6.8], [9.62, 4.131, 10.576], [6.589, 8.736, 7.495], [6.364, 4.157, 10.26], [9.388, 2.974, 4.411], [4.117, 6.831, 9.629], [6.126, 9.567, 2.877], [7.187, 6.483, 4.348], [8.411, 0.613, 2.42], [8.056, 2.237, 7.526], [8.659, 10.863, 5.423], [1.34, 7.099, 4.085], [4.035, 1.826, 0.036], [6.966, 3.899, 2.15], [3.576, 3.471, 8.458], [0.801, 1.523, 10.33]], "O": [[1.615, 5.985, 0.423], [10.364, 6.168, 0.999], [3.352, 1.516, 7.07], [2.777, 8.287, 4.523], [0.842, 1.671, 2.699], [4.04, 10.054, 5.918], [0.37, 8.219, 11.048], [10.02, 1.982, 10.669], [7.933, 7.018, 0.622], [5.363, 10.266, 8.426], [9.643, 6.877, 7.379], [7.793, 4.325, 4.154], [8.007, 4.348, 0.411], [2.33, 7.425, 9.166], [5.088, 7.334, 7.859], [7.302, 5.809, 8.707], [8.494, 2.607, 2.493], [9.271, 10.049, 10.524], [0.793, 7.6, 2.288], [9.948, 0.18, 1.237], [2.136, 5.402, 3.723], [5.719, 5.347, 5.185], [7.496, 0.753, 0.503], [0.456, 3.76, 10.762], [0.424, 10.772, 10.353], [2.152, 10.896, 4.167], [7.901, 0.741, 8.892], [7.981, 8.24, 8.769], [7.291, 4.111, 6.857], [4.578, 8.641, 10.305], [9.938, 2.958, 6.561], [0.106, 8.86, 7.714], [2.452, 3.615, 1.168], [4.636, 0.036, 10.78], [8.025, 10.228, 3.522], [2.184, 0.879, 0.491], [5.598, 2.94, 3.357], [0.018, 7.355, 5.491], [8.141, 3.387, 9.357], [8.822, 6.781, 3.17], [11.042, 3.849, 3.776], [0.812, 1.497, 5.986], [2.64, 2.212, 9.836], [2.931, 4.795, 10.005], [5.01, 1.196, 4.912], [5.637, 3.257, 0.721], [5.108, 2.668, 9.706], [9.658, 0.56, 6.919], [5.572, 6.081, 11.134], [2.637, 2.76, 4.689], [9.622, 0.91, 4.094], [7.753, 1.919, 5.41], [4.27, 10.061, 3.241], [9.611, 5.906, 9.718], [6.205, 8.147, 4.143], [7.131, 7.068, 6.357], [6.875, 10.412, 6.32], [9.446, 9.151, 5.953], [6.115, 1.853, 7.21], [6.355, 5.872, 2.351], [1.994, 3.593, 7.213], [3.809, 1.314, 2.299], [4.695, 3.973, 6.773], [6.268, 0.459, 2.688], [5.884, 8.355, 1.363], [2.833, 10.25, 9.125], [0.157, 1.654, 8.479], [9.722, 8.646, 1.553], [0.92, 10.214, 1.735], [5.007, 5.05, 8.857]], "Si": [[9.169, 7.126, 1.657], [4.337, 10.136, 9.738], [10.877, 1.655, 6.991], [3.303, 9.795, 4.527], [10.464, 8.075, 6.639], [1.884, 4.476, 11.216], [8.666, 6.728, 8.671], [5.088, 1.369, 3.303], [0.477, 6.996, 0.851], [2.205, 2.351, 6.194], [6.364, 6.871, 1.016]], "Ta": [[5.993, 5.545, 7.15], [10.734, 9.907, 0.56], [8.734, 0.525, 10.504], [1.961, 0.327, 2.388]]}}, "structure_relaxed_by_dft": {"cubic_cell_side_angstrom": 11.266, "positions_angstrom": {"Hf": [[1.63, 3.542, 3.179], [1.25, 9.02, 9.199], [6.025, 3.166, 5.393], [4.955, 0.268, 6.804], [9.598, 4.123, 10.556], [6.574, 8.716, 7.447], [6.35, 4.152, 10.206], [9.351, 2.983, 4.389], [4.08, 6.795, 9.583], [6.09, 9.559, 2.858], [7.132, 6.47, 4.32], [8.391, 0.629, 2.401], [8.031, 2.237, 7.503], [8.619, 10.836, 5.385], [1.374, 7.022, 4.087], [4.016, 1.844, 0.046], [6.93, 3.904, 2.138], [3.559, 3.454, 8.412], [0.794, 1.514, 10.311]], "O": [[1.665, 5.958, 0.454], [10.347, 6.115, 0.988], [3.347, 1.513, 7.068], [2.793, 8.231, 4.523], [0.832, 1.648, 2.657], [4.042, 10.022, 5.907], [0.398, 8.173, 11.002], [9.983, 1.985, 10.657], [7.905, 6.993, 0.603], [5.356, 10.209, 8.423], [9.592, 6.822, 7.338], [7.739, 4.319, 4.154], [7.971, 4.356, 0.413], [2.302, 7.388, 9.086], [5.08, 7.316, 7.839], [7.263, 5.778, 8.703], [8.465, 2.623, 2.481], [9.186, 9.974, 10.513], [0.811, 7.554, 2.305], [9.923, 0.191, 1.211], [2.194, 5.336, 3.686], [5.672, 5.335, 5.145], [7.451, 0.775, 0.501], [0.466, 3.752, 10.749], [0.391, 10.719, 10.289], [2.105, 10.839, 4.189], [7.873, 0.732, 8.857], [7.944, 8.208, 8.737], [7.268, 4.113, 6.833], [4.503, 8.595, 10.306], [9.907, 2.951, 6.516], [0.084, 8.825, 7.66], [2.504, 3.564, 1.134], [4.619, 0.036, 10.767], [8.002, 10.193, 3.484], [2.18, 0.842, 0.483], [5.567, 2.949, 3.343], [0.005, 7.307, 5.445], [8.124, 3.372, 9.328], [8.778, 6.7, 3.148], [11.023, 3.833, 3.745], [0.819, 1.448, 5.975], [2.614, 2.226, 9.806], [2.92, 4.793, 9.942], [4.993, 1.202, 4.915], [5.609, 3.26, 0.715], [5.086, 2.657, 9.661], [9.612, 0.555, 6.897], [5.539, 6.065, 11.081], [2.638, 2.703, 4.659], [9.594, 0.926, 4.072], [7.731, 1.902, 5.385], [4.218, 10.049, 3.213], [9.587, 5.889, 9.693], [6.17, 8.16, 4.147], [7.105, 7.04, 6.33], [6.84, 10.412, 6.293], [9.36, 9.098, 5.928], [6.091, 1.88, 7.192], [6.304, 5.878, 2.339], [1.976, 3.587, 7.161], [3.786, 1.329, 2.299], [4.663, 3.976, 6.724], [6.249, 0.478, 2.7], [5.865, 8.357, 1.342], [2.818, 10.232, 9.083], [0.133, 1.678, 8.464], [9.705, 8.587, 1.568], [0.919, 10.149, 1.727], [4.985, 5.019, 8.813]], "Si": [[9.14, 7.071, 1.642], [4.313, 10.094, 9.727], [10.837, 1.645, 6.967], [3.28, 9.755, 4.526], [10.404, 8.026, 6.593], [1.903, 4.456, 11.169], [8.63, 6.696, 8.646], [5.06, 1.38, 3.307], [0.505, 6.959, 0.859], [2.198, 2.32, 6.171], [6.332, 6.866, 0.996]], "Ta": [[5.962, 5.534, 7.117], [10.692, 9.848, 0.55], [8.706, 0.516, 10.473], [1.968, 0.297, 2.387]]}}, "run_times": ["melt and quench on the learned potential PET-MAD-S 1.6 (with VASP's single points, to correct its pressure), 6 runs (97 to 104 atoms): 3,607 to 11,008 s each on 4 vCPUs (AMD EPYC, Intel Xeon).", "r²SCAN+rVV10 relaxation in VASP, 6 runs (97 to 104 atoms): 282 to 589 s each on 16 vCPUs (AMD EPYC, Intel Xeon).", "r²SCAN response to a field in VASP, 4 runs (97 to 104 atoms): 1,844 to 4,782 s each on 16 vCPUs (AMD EPYC).", "r²SCAN+rVV10 force constants in VASP, 4 runs (97 to 104 atoms): 622 to 892 s each on 16 vCPUs (AMD EPYC).", "r²SCAN+rVV10 elastic constants in VASP, 6 runs (97 to 104 atoms): 1,134 to 1,559 s each on 16 vCPUs (AMD EPYC).", "HSE06 levels in VASP, 4 runs (97 to 104 atoms): 185 to 827 s each on 16 vCPUs (AMD EPYC).", "r²SCAN optical spectrum in VASP, 4 runs (97 to 104 atoms): 738 to 924 s each on 16 vCPUs (AMD EPYC)."]}